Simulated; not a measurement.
{"formula": "Pd8AlSn2", "space_group": "Immm", "property": "electric field gradients and quadrupole couplings", "method": {"name": "r²SCAN", "program": "our DFT code", "known_error": "In our tests on 74 crystals, 83 quadrupole couplings of various elements lay typically 10% from the measured ones, and within 25% four times in five, though small ones can be far off."}, "notes": ["The gradients are for atoms at rest. Vzz is the tensor's principal value of largest size. A coupling is the size of eQVzz/h, for the isotope's tabulated quadrupole moment Q (Stone, IAEA, INDC(NDS)-0833, 2021). A site's number counts its element's sites in the structure's order.", "Spin–orbit coupling is left out, which can move the gradients at and beside Sn. In our tests it moved some heavy elements' by next to nothing, and Bi's in Bi₂Se₃ by over half."], "caution": "Some of these results are doubtful; see the notes after them.", "structure": {"cell": {"a": 4.1, "b": 7.33, "c": 11.882}, "sites": [["Pd", "4g", 0, 0.2901, 0], ["Pd", "4i", 0, 0, 0.1437], ["Pd", "8l", 0, 0.2379, 0.341], ["Al", "2b", 0, 0.5, 0.5], ["Sn", "4j", 0.5, 0, 0.3182]], "relaxed_in": "r²SCAN", "starting_structure": "a calculated one from the Alexandria database"}, "values": {"sites": {"Pd1": {"Vzz_1e21_V_per_m2": 2.77, "asymmetry": 0.56, "isotope": "105Pd", "quadrupole_coupling_size_MHz": 44.2, "highest_NQR_line_MHz": 12.6}, "Pd2": {"Vzz_1e21_V_per_m2": -5.61, "asymmetry": 0.06, "isotope": "105Pd", "quadrupole_coupling_size_MHz": 89.5, "highest_NQR_line_MHz": 26.8}, "Pd3": {"Vzz_1e21_V_per_m2": 4.9, "asymmetry": 0.48, "isotope": "105Pd", "quadrupole_coupling_size_MHz": 78.2, "highest_NQR_line_MHz": 22.5}, "Al": {"Vzz_1e21_V_per_m2": -0.5, "asymmetry": 0.29, "Vzz_axis": "along c", "isotope": "27Al", "quadrupole_coupling_size_MHz": 1.76, "highest_NQR_line_MHz": 0.519}, "Sn": {"Vzz_1e21_V_per_m2": -4.19, "asymmetry": 0.02}}}, "ground_state": {"method": "r²SCAN", "program": "our DFT code", "energy_above_hull_meV_per_atom": 58, "magnetic_order": "none"}, "notes_on_the_results": {"notes": ["At Al, a coarser mesh of k-points changes the gradient by 6%.", "By Löwdin's projections, Al's p orbital along the axis of Vzz holds 0.69 electrons, and the two across it 0.70 each on average. These counts move charge from anions to cations, so they compare only between sites with like neighbours, and to about 0.03 electron. In our tests an imbalance of under 0.2 electron followed the gradient poorly.", "The gradient at Pd1, Pd2 and Pd3 is what is left of large parts that cancel. In our repeats of gradients over 0.3 × 10²¹ V/m² that passed our other checks, our DFT code's and VASP's sizes differed by over a quarter at 3 of 36 sites of Pd and 12 of 55 of Pt.", "At Pd1, Pd2, Pd3 and Sn, a coarser mesh of k-points may change the gradient by up to a quarter, or by 0.04 × 10²¹ V/m² where it is small."]}, "run_times": {"this_property": ["Our DFT code, r²SCAN single point with electric field gradients (11 atoms, 1,080 k-points): 11 s on 16 vCPUs (AMD EPYC).", "Our DFT code, r²SCAN single point with electric field gradients (11 atoms, 540 k-points): 35 s on 4 vCPUs (Intel Xeon).", "Our DFT code, r²SCAN single point (11 atoms, 540 k-points): 37 s on 4 vCPUs (AMD EPYC).", "Together these used 7.7 vCPU-minutes."]}}